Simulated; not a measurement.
{"formula": "LaWN3", "space_group": "Ama2", "property": "effective masses", "method": {"name": "r²SCAN without spin–orbit coupling or phonons, as the bare bands' conductivity masses, averaged over each edge's carriers at 300 K", "program": "The DFT code and BoltzTraP2 26.3.1", "known_error": "In our tests against HSE06 with spin–orbit coupling, r²SCAN's mean masses were 8% off for the electrons of 12 semiconductors and 13% off for the holes of nine, which were mostly too light."}, "notes": ["A carrier's mass is the harmonic mean over directions.", "The distance to the next band is the least at one k-point, among the states within 0.1 eV of the edge.", "Coordinates of k are in the reciprocal axes of the conventional cell.", "The remaining notes are on the crystal's structure and ground state.", "The gap in r²SCAN is typically 20 to 30% too narrow, by our tests."], "caution": "Some of these results are doubtful; see the notes after them.", "values": {"electron_mass_mₑ": 0.48, "electron_masses_by_direction_mₑ": {"along a": 0.27, "along c": 0.71, "along b": 0.83}, "electron_density_of_states_mass_mₑ": 0.53, "effective_density_of_conduction_states_at_300_K_per_cm3": 9.6e+18, "conduction_bottom_at": "zone-boundary point k = (0, 1, 0)", "distance_to_the_next_conduction_band_eV": 1.25, "hole_mass_mₑ": 1.2, "hole_masses_by_direction_mₑ": {"along a": 0.53, "along c": 2.2, "along b": 4.4}, "hole_density_of_states_mass_mₑ": 4.6, "effective_density_of_valence_states_at_300_K_per_cm3": 2.5e+20, "valence_top_at": "near k = (0.29, 1, 0.32)", "distance_to_the_next_valence_band_eV": 0.17}, "structure": {"cell": {"a": 3.939, "b": 14.518, "c": 5.814}, "sites": [["La", "4b", 0.25, 0.1796, 0], ["W", "4b", 0.25, 0.4122, 0.0408], ["N", "4b", 0.25, 0.0558, 0.5877], ["N", "4b", 0.25, 0.3173, 0.2492], ["N", "4b", 0.25, 0.3519, 0.7693]], "relaxed_in": "r²SCAN", "starting_structure": "a calculated one from the Alexandria database"}, "ground_state": {"method": "r²SCAN", "program": "dft", "energy_above_hull_meV_per_atom": 30, "magnetic_order": "none"}, "notes_on_the_results": {"notes": ["HSE06 puts the valence top at zone-boundary point k = (0, 1, 0), so the holes' masses may differ from these.", "The remaining notes are on the crystal's structure and ground state.", "The crystal lies 30 meV per atom above another structure of this formula, one from the Materials Project in space group R3c."]}, "run_times": {"this_property": ["r²SCAN single point with band energies, 2 runs (10 atoms, 48 k-points): 11 s (bands at 1 k-point) and 25 s (bands at 56 k-points) on 4 vCPUs (Intel Xeon).", "r²SCAN single point with band energies, 5 runs (10 atoms, 48 k-points): from 9 s to 28 s (both of those: bands at 320 k-points) on 16 vCPUs, summing to 89 s.", "BoltzTraP2, band interpolation and Boltzmann transport (10 atoms, 4 bands, 825 irreducible k-points): 37 s on 4 vCPUs (AMD EPYC).", "Together these used 29 vCPU-minutes."]}}